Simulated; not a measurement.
{"formula": "Ag4SbSe5", "space_group": "I4/m", "property": "optical response and colour of a metal", "method": {"name": "r²SCAN", "program": "dft", "known_error": "In our tests on 21 metals, its reflectance near 633 nm missed the measured one by 4 percentage points in the median, but by 19 to 28 in copper, TiN and AuAl₂, and in an earlier test by 38 in VN."}, "notes": ["The spectrum is that of independent particles, without local fields or spin–orbit coupling. The free electrons' damping isn't calculated, but taken as 0.1 eV. The transitions between bands are smeared by 0.1 eV, and their lifetimes, which would smooth peaks and dips, are left out.", "A reflectance is a flat surface's at normal incidence, and the colour is that of its mirror reflection in daylight. They and ε are means over polarisations. The film is free-standing and has that mean ε, and the sunlight is AM1.5G. The sphere is far smaller than the wavelength, and a value for a range is a mean over photon energy. The dip is the lowest clear local minimum from 390 to 750 nm, and its place is only rough.", "r²SCAN puts the filled d bands of Ag too high, so any transitions from them begin too low, in a true metal by some tenths of an eV.", "The lowest plasmon is taken as the first energy at which ε₁ rises through zero with an ε₂ under 2, or under 5 if that zero is sharp. The strongest peak of energy loss can lie far higher. Over 8 eV ε₁ often grazes zero, so the plasmon can be many eV wide, and another zero could have counted. Its energy hasn't been tested against measurement."], "structure": {"cell": {"a": 8.867, "c": 5.528}, "sites": [["Ag", "8h", 0.2049, 0.3936, 0], ["Sb", "2a", 0, 0, 0], ["Se", "2b", 0, 0, 0.5], ["Se", "8h", 0.0864, 0.7004, 0]], "relaxed_in": "r²SCAN", "starting_structure": "a calculated one from the Alexandria database"}, "values": {"unscreened_plasma_energy_of_free_electrons_eV": 3.72, "least_unscreened_plasma_energy_over_polarisations_eV": 3.09, "polarisation_of_plasmon_and_onset": "along c", "lowest_plasmon_eV": 15.68, "interband_onset_eV": null, "reflectance_percent": {"450 nm": 35, "550 nm": 38, "633 nm": 34, "650 nm": 36}, "permittivity_at_633_nm": {"ε1": 0.53, "ε2": 6.9}, "dip_in_reflectance": {"wavelength_nm": 610, "reflectance_percent": 33}, "interband_ε2": {"0.5 eV": 94, "0.75 eV": 43, "1 eV": 17, "1.25 eV": 9.8, "1.5 eV": 9.5, "2 eV": 6.7, "3 eV": 11, "5 eV": 8.0}, "colour_CIELAB": {"L*": 67, "a*": -5, "b*": 2, "C*": 5}, "sunlight_absorbed_by_an_opaque_piece_percent": 47, "daylight_through_a_10_nm_film_percent": 46, "width_of_hyperbolic_range_eV": 0.0, "absorption_of_a_small_sphere_in_water_um2_per_um3": {"400 to 700 nm": 19, "700 to 1350 nm": 12}, "mean_interband_ε2_from_800_to_2500_nm": 29}, "ground_state": {"method": "r²SCAN", "program": "dft", "energy_above_hull_meV_per_atom": 27, "magnetic_order": "none"}, "notes_on_the_results": {"notes": ["The free electrons' plasma energy is 3.72 eV (3.1 across c and 4.7 along c). The plasmon is given for light polarised along c, where the crystal conducts best. That polarisation's ε₁ first rises through zero at 2.72 eV, but with an ε₂ of 6.9 that is too damped to count as a plasmon. The lowest zero that is sharp, or has little loss, is the plasmon at 15.68 eV.", "Up to 8 eV, the mean ε₂ of the transitions between bands has a local peak of 12 at 4.0 eV. For light polarised along c, the ε₂ of the transitions between bands is already over 1 at 0.3 eV, the lowest energy that is looked at, so no onset is given. A clear window, in which it stays under 1 just above the plasmon, is looked for only where the plasmon lies under 5 eV.", "At 633 nm, by axis, ε is 2.6 + 5.5i across c and −3.5 + 9.6i along c. Depending on the polarisation, it reflects 26% across c and 51% along c, a contrast of 25 points.", "Between 0.5 and 5 eV, a small sphere of it in water absorbs with its most prominent peak at 1.73 eV, where its cross-section for each volume is 21 μm² per μm³ and ε is −0.74 + 6.1i for the polarisation that absorbs most. By 5 eV that cross-section has risen further, to 64. The sphere's plasmon needs ε₁ near −3.5 and a small ε₂.", "From 1.78 eV to 2.71 eV, ε₁ is negative for one polarisation and positive for another, and that is the widest of several such stretches. But to count as hyperbolic it has to be larger in size than ε₂ in both, and no such range is 0.05 eV wide. Within that stretch it comes nearest at 1.94 eV, where ε is 2.3 + 5.6i across c and −3.9 + 9.7i along c."]}, "run_times": {"this_property": ["r²SCAN single point with independent-particle optics (10 atoms, 320 k-points, 80-point k-mesh for the optics, 149 bands, k·p interpolation between the k-points): 66 s on 4 vCPUs (AMD EPYC)."]}}